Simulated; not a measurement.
{"formula": "PtB", "space_group": "P-3m1", "property": "surface energy and work function", "of": {"face": "(1 0 -1 0)", "termination": "PtB, with PtB at 0.89 Å beneath it as cut"}, "method": {"name": "r²SCAN on a slab", "program": "dft", "known_error": "In our r²SCAN tests, work functions were 0.2 eV too low on average and up to 0.7 (37 faces of 16 crystals), and five elements' mean surface energies within 21% of measurement; compounds' are untested."}, "notes": ["The surface stress is rough: in our test on one face of a metal, it went from 0.8 to 1.9 N/m with the mesh and the thickness.", "The cut breaks 11.5 Pt–B (2.12 Å), 5.8 B–B (2.04 Å) and 5.8 Pt–Pt (2.93 Å) bonds per nm², for the two new faces together.", "The slab is bare and stoichiometric. A learned potential (PET-OMat) chose its cut and starting positions, from which r²SCAN relaxed it. A reconstruction may have been missed, and no other thickness was tried.", "The values leave out spin–orbit coupling."], "values": {"surface_energy_J_per_m2": 1.63, "work_function_eV": 5.45, "tensile_surface_stress_averaged_over_directions_N_per_m": 0.7, "outer_atoms_move_out_from_slab_middle_A": {"Pt": -0.16, "B": -0.15}}, "structure": {"cell": {"a": 3.089, "c": 5.619}, "sites": [["Pt", "2d", "1/3", "2/3", 0.2072], ["B", "2d", "1/3", "2/3", 0.5874]], "relaxed_in": "r²SCAN", "starting_structure": "a calculated one from the Open Quantum Materials Database", "slab": {"atoms": 24, "thickness_A": 16.1, "surface_cell": {"a": 3.09, "b": 5.62, "gamma": 90.0}}}, "ground_state": {"method": "r²SCAN", "program": "dft", "energy_above_hull_meV_per_atom": 9, "magnetic_order": "none"}, "run_times": {"this_property": ["The learned potential PET-OMat, first guess at the structure, which DFT may not use (4 atoms): 9 s on 4 vCPUs (AMD EPYC).", "The learned potential PET-OMat, screening and relaxations of candidate slabs, 3 runs (at most 112 atoms): from 29 s (1 face) to 1.9 min (12 faces) on 16 vCPUs (Intel Xeon), summing to 2.9 min.", "r²SCAN relaxation in a fixed cell, 3 runs (cell with vacuum): from 5 s (12 atoms, 144 k-points, 5 steps) to 59 s (28 atoms, 72 k-points, 6 steps) on 16 vCPUs, summing to 76 s.", "r²SCAN single point, 2 runs (cell with vacuum): 13 s (24 atoms, 180 k-points) and 57 s (28 atoms, 162 k-points) on 16 vCPUs.", "r²SCAN single point, 4 runs: from 15 s (4 atoms, 3,888 k-points) to 53 s (4 atoms, 4,500 k-points) on 4 vCPUs (Intel Xeon), summing to 2.3 min.", "Together these used 95 vCPU-minutes.", "These runs were for 3 cuts of its faces together."]}}